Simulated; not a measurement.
{"conductor": "CuAl2 (θ phase)", "grain_boundary": "asymmetric 31° boundary (-5 -3 4)/(-3 2 1)", "guest": "O", "series": ["One O atom in each repeat of the asymmetric 31° boundary (-5 -3 4)/(-3 2 1) of CuAl2 (θ phase)"], "method_of_the_energies": "Plane-wave PAW DFT in our DFT code, at 0 K, without vibrations or spin–orbit coupling. The periodic cell has 236 atoms, and two boundaries about 15 Å apart, which an inversion makes alike. r²SCAN relaxed its atoms (to 0.015 eV/Å, on a coarser mesh, and without the program's test for saddles) and its third vector. The energies are single points on a mesh of 18 k-points in the whole zone, in a single layer along the normal, with a Gaussian smearing of 0.15 eV extrapolated to none, and with the search for lower electronic states on. Those in PBEsol and RPBE are on r²SCAN's structures, scaled evenly to each method's own bulk volume. The plane waves fade out smoothly around 540 eV in r²SCAN, 510 eV in PBEsol and 510 eV in RPBE. The segregation energy is the cost of moving the guest to the boundary from the perfect crystal, so a negative one favours the boundary. In the perfect crystal the guest is taken as an added atom, and has the lowest of 2 forms that r²SCAN relaxed, in holes that a learned potential proposed. That cell is fixed, and has 144 sites and 66 k-points. Any of the host's formula units that are gained or lost count at the bulk's energy. The clean boundary has the same cutoffs and k-points.", "method_of_the_resistance": "Landauer transmission at zero bias between two semi-infinite perfect crystals, from plane-wave PAW DFT in our DFT code, in r²SCAN, PBEsol and LAK (the meta-GGA of Lebeda, Aschebrock and Kümmel), all on one structure. The junction's potential comes from a slab of 346 atoms, with about 15 Å or more of each crystal, k-points that span 38 Å or more, a Gaussian smearing of 0.1 eV and no search for lower electronic states. Each crystal's potential comes from a bulk run of its own. The plane waves fade out smoothly around 540 eV in r²SCAN, 510 eV in PBEsol and 570 eV in LAK. The conductance per area, G, is averaged over the electrons' energies at 300 K, with the atoms at rest, and is summed over 42 inequivalent k-points in r²SCAN, on a fixed mesh of 10×8. With G₁ and G₂ the perfect crystals' ballistic conductances, the specific resistance is 1/G − (1/G₁ + 1/G₂)/2, a formula that takes the arriving electrons' directions to be randomised. 1 fΩ m² is 10⁻¹⁵ Ω m². The junction is one boundary of the periodic cell, cut midway to the next on each side, and not relaxed again. The program's second, refined self-consistent run was left out.", "structure_found_by": "The clean boundary is the lowest that r²SCAN relaxed after a search on learned potentials. The learned potential PET-MAD relaxed one O atom in each of 199 of the boundary's holes, which gave 88 unlike sites that lie within 4 Å of its plane and beside a disturbed atom. This series takes that potential's three lowest, and others spread evenly over its ranks. This one was number 12 from the lowest, and r²SCAN relaxed it, with no annealing. The guests repeat with the cell.", "tests": "For three lone O and C atoms at such boundaries in Ru and Cu, finer meshes at the boundary changed the segregation energy by at most 0.025 eV (2.5%). A finer sum over k-points, with 15 Å of each crystal in place of 11, changed the added resistance by at most 3% of itself. Thicker grains weren't tested with a guest. Without one, grains about 1.7 times as thick changed the resistance by 7% in MoSi2, by 4% in Cu and by under 2% in seven other conductors. On 15 ordered grain boundaries in 11 conductors, 25 Å of each crystal in the slab changed the resistance by at most 0.5%. As a second code, SIESTA with TBtrans repeated 21 of our smaller general boundaries and faults in PBEsol, on the same structures and by the same formula. Of those, 9 had guests, and all were drawn at random. Our DFT code's whole resistance differed from SIESTA's by a median 0.9%, and by at most 19%.", "lab_check": "We found no usable measurement of what a known amount of an impurity adds to a boundary's resistance. On elemental metals' clean boundaries this method missed its lab check, as in earlier studies, since real polycrystals resisted up to several times as much. These energies haven't been compared with measurements.", "geometry": {"chosen": "At random, from the boundaries with unlike planes on the two sides that fit a small periodic cell, are turned by over 15° and lie over 10° from a symmetric one. It stands for a general boundary, but isn't a draw from a real film's.", "lower grain": {"plane": "(-5 -3 4)", "along_x": "[1 -3 -1]"}, "upper grain": {"plane": "(-3 2 1)", "along_x": "[-1 -1 -1]"}, "disorientation_deg": 31, "that_smallest_equivalent_rotation's_axis_from_the_boundary's_normal_deg": 90, "largest_strain_of_either_grain_in_the_plane_percent": 0.4, "r²SCAN_lattice_constants_A": [6.001, 6.001, 4.8]}, "guests_per_nm2": 0.91, "segregation_energy_eV": {"r²SCAN": 0.28, "PBEsol": 0.19, "RPBE": 0.19}, "resistance": {"r²SCAN": {"specific_resistance_fOhm_m2": 1.05, "conductance_per_fOhm_m2": 0.4744, "perfect_crystal's_ballistic_conductance_per_fOhm_m2": {"lower grain": 0.962, "upper grain": 0.933}, "percent_of_channels_reflected": {"lower grain": 50.7, "upper grain": 49.1}, "percent_that_must_reflect_for_want_of_a_channel_at_the_same_wavevector_of_this_cell": {"lower grain": 7.0, "upper grain": 4.0}, "change_in_the_resistance_on_every_other_k_point_percent": 0.2}, "PBEsol": {"specific_resistance_fOhm_m2": 0.985, "conductance_per_fOhm_m2": 0.4985, "perfect_crystal's_ballistic_conductance_per_fOhm_m2": {"lower grain": 0.995, "upper grain": 0.964}, "percent_of_channels_reflected": {"lower grain": 49.9, "upper grain": 48.3}, "percent_that_must_reflect_for_want_of_a_channel_at_the_same_wavevector_of_this_cell": {"lower grain": 6.0, "upper grain": 3.0}, "change_in_the_resistance_on_every_other_k_point_percent": 1.1}, "LAK": {"specific_resistance_fOhm_m2": 1.09, "conductance_per_fOhm_m2": 0.4622, "perfect_crystal's_ballistic_conductance_per_fOhm_m2": {"lower grain": 0.944, "upper grain": 0.915}, "percent_of_channels_reflected": {"lower grain": 51.0, "upper grain": 49.5}, "percent_that_must_reflect_for_want_of_a_channel_at_the_same_wavevector_of_this_cell": {"lower grain": 7.0, "upper grain": 4.0}, "change_in_the_resistance_on_every_other_k_point_percent": 0.2}}, "its_range_across_methods_as_percent_of_their_mean": 9.9, "resistivity_that_one_such_boundary_across_a_line_every_10_nm_would_add_uOhm_cm": {"r²SCAN": 10.5, "PBEsol": 9.85, "LAK": 10.9}, "the_clean_boundary": {"r²SCAN_energy_J_m2": 0.49, "specific_resistance_fOhm_m2": {"r²SCAN": 0.999, "PBEsol": 0.932, "LAK": 1.03}}, "added_resistance": {"fOhm_m2": {"r²SCAN": 0.053, "PBEsol": 0.053, "LAK": 0.053}, "as_percent_of_the_clean": {"r²SCAN": 5.3, "PBEsol": 5.7, "LAK": 5.2}, "agreement": "Every method has the resistance rise.", "fOhm_m2_on_every_other_k_point": {"r²SCAN": 0.048, "PBEsol": 0.047, "LAK": 0.051}}, "the_boundary": {"about": "In r²SCAN, against the perfect crystal with as many atoms. An atom is disturbed if its dozen or so nearest neighbours lie, as a root mean square, over 0.24 Å from their places on either side, where one of the wrong element counts as missing. Those counts, the distances and the holes are of the host's atoms alone. A guest's neighbours reach to 1.25 times its shortest bond to another element, allowing for the atoms' sizes.", "guests": [{"height_over_the_boundary's_plane_A": -2.3, "neighbours_A": [["Al", 1.88], ["Al", 1.9], ["Al", 1.9], ["Al", 1.98]], "Voronoi_volume_A3": 10.5}], "the_guest_in_the_bulk": {"sort": "an added atom", "neighbours_A": [["Al", 1.92], ["Al", 1.92], ["Al", 1.92], ["Al", 1.92]], "Voronoi_volume_A3": 10.6}, "farthest_that_a_host_atom_moved_A": 0.37, "with_the_guests": {"repeat's_area_A2": 110.3, "excess_volume_A3_per_A2": 0.1, "disturbed_atoms_per_nm2": 43.5, "thickness_of_their_layer_A": 7.6, "change_in_pairs_within_2.96_A_per_nm2": {"Al–Al": 21.8, "Al–Cu": -2.7, "Cu–Cu": -1.8}, "shortest_distances_A": {"Al–Al": {"here": 2.63, "in_the_bulk": 2.7}, "Al–Cu": {"here": 2.36, "in_the_bulk": 2.56}, "Cu–Cu": {"here": 2.35, "in_the_bulk": 2.4}}, "roomiest_hole's_distance_to_its_atoms_A": {"here": 2.19, "in_the_bulk": 1.85}}, "clean": {"repeat's_area_A2": 110.3, "excess_volume_A3_per_A2": 0.05, "disturbed_atoms_per_nm2": 42.6, "thickness_of_their_layer_A": 7.5, "change_in_pairs_within_2.96_A_per_nm2": {"Al–Al": 19.9, "Al–Cu": -2.7, "Cu–Cu": -0.9}, "shortest_distances_A": {"Al–Al": {"here": 2.62, "in_the_bulk": 2.7}, "Al–Cu": {"here": 2.34, "in_the_bulk": 2.56}, "Cu–Cu": {"here": 2.35, "in_the_bulk": 2.4}}, "roomiest_hole's_distance_to_its_atoms_A": {"here": 2.13, "in_the_bulk": 1.85}}}, "structure": {"repeat_in_the_plane_A": [[9.7691, 0.0, 0.0], [3.799, 11.289, 0.0]], "lower_crystal": {"fills_the_heights_below_A": 0.0, "vectors_A": [[-9.7691, 0.0, 0.0], [-3.799, -11.289, 0.0], [3.1029, 3.6834, 0.7826]], "atoms_A": [["Cu", 4.945, 4.665, 0.39], ["Cu", 4.364, 6.385, 1.958], ["Al", 1.897, 4.62, -2.565], ["Al", 6.161, 6.907, 0.218], ["Al", 4.988, 5.257, -2.099], ["Al", 3.07, 6.271, -0.249]]}, "atoms_between_A": [["Al", 6.161, 6.903, 0.203], ["Al", 10.5, 5.006, 0.262], ["Cu", 4.944, 4.648, 0.374], ["Cu", 11.717, 10.313, 0.387], ["Al", 10.489, 8.109, 0.534], ["Al", 6.177, 9.972, 0.535], ["Al", 3.823, 8.709, 1.009], ["Al", 9.249, 10.61, 1.017], ["Cu", 8.035, 8.386, 1.179], ["Cu", 1.251, 2.692, 1.181], ["Al", 5.463, 2.311, 1.3], ["Al", 9.811, 0.455, 1.341], ["Al", 8.578, 2.952, 1.776], ["Al", 3.105, 1.097, 1.862], ["Cu", 4.354, 6.376, 1.943], ["Cu", 7.35, 0.715, 1.972], ["Al", 8.58, 6.041, 2.068], ["Al", 3.143, 4.137, 2.105], ["Al", 11.634, 6.701, 2.469], ["Al", 6.266, 4.73, 2.527], ["Cu", 10.492, 4.418, 2.767], ["Cu", 7.465, 10.098, 2.78], ["Al", 6.223, 7.888, 2.848], ["Al", 11.68, 9.709, 2.9], ["Al", 9.341, 8.473, 3.385], ["Al", 5.0, 10.399, 3.389], ["Cu", 3.798, 8.147, 3.48], ["Cu", 6.752, 2.414, 3.513], ["Al", 1.19, 2.101, 3.694], ["Al", 5.551, 0.189, 3.767], ["Al", 4.249, 2.691, 4.035], ["Al", 8.643, 0.818, 4.2], ["Cu", 9.807, 6.149, 4.235], ["Al", 4.431, 5.818, 4.362], ["Cu", 3.024, 0.519, 4.398], ["Al", 8.662, 3.788, 4.425], ["Al", 7.407, 6.434, 4.736], ["Cu", 6.228, 4.163, 5.019], ["Cu", 13.003, 9.858, 5.107], ["Al", 11.745, 7.598, 5.143], ["Al", 1.647, 4.457, 5.169], ["Al", 7.537, 9.483, 5.263], ["O", 2.867, 5.858, 5.44], ["Al", 5.231, 8.238, 5.6], ["Al", 10.545, 10.109, 5.85], ["Cu", 9.363, 7.817, 5.914], ["Al", 6.673, 1.78, 6.004], ["Cu", 2.332, 2.269, 6.065], ["Al", 5.125, 11.21, 6.347], ["Al", 4.403, 3.591, 6.503], ["Cu", 5.776, 5.909, 6.53], ["Al", 4.26, 0.503, 6.544], ["Al", 9.634, 2.469, 6.642], ["Al", 9.223, 5.36, 6.662], ["Cu", 8.6, 0.212, 6.908], ["Al", 3.405, 6.148, 7.238], ["Al", 3.242, 9.043, 7.381], ["Al", 7.481, 7.497, 7.449], ["Cu", 8.776, 9.614, 7.577], ["Al", 10.831, 7.483, 7.9], ["Al", 1.533, 4.177, 8.063], ["Cu", 5.161, 7.661, 8.063], ["Al", 6.496, 4.167, 8.119], ["Cu", 5.268, 2.019, 8.129], ["Al", 2.657, 1.708, 8.563], ["Al", 6.337, 9.914, 8.579], ["Cu", 8.909, 3.955, 8.658], ["Al", 7.709, 1.763, 8.674], ["Al", 11.028, 10.141, 8.779], ["Cu", 3.923, 4.048, 8.81], ["Al", 0.214, 0.034, 9.19], ["Al", 4.808, 0.008, 9.442], ["Cu", 7.595, 5.94, 9.451], ["Cu", 2.605, 5.956, 9.557], ["Al", 8.775, 8.22, 9.747], ["Al", 3.795, 8.181, 9.917], ["Cu", 6.349, 7.901, 10.244], ["Al", 9.973, 5.638, 10.252], ["Al", 5.142, 5.687, 10.26], ["Cu", 11.163, 7.93, 10.334], ["Al", 10.019, 2.546, 10.366], ["Al", 5.178, 2.654, 10.517], ["Al", 7.573, 3.855, 10.895], ["Al", 2.559, 3.843, 10.939], ["Cu", 5.157, 9.885, 11.019], ["Al", 2.568, 0.807, 11.107], ["Cu", 10.032, 9.915, 11.107], ["Al", 7.466, 0.819, 11.173], ["Al", 7.547, 9.578, 11.79], ["Cu", 9.907, 0.498, 11.816], ["Al", 12.431, 9.626, 11.857], ["Cu", 5.009, 0.508, 11.898], ["Al", 7.575, 6.487, 11.973], ["Al", 2.681, 6.503, 12.034], ["Al", 5.086, 7.75, 12.488], ["Al", 9.922, 7.751, 12.528], ["Cu", 3.82, 2.442, 12.643], ["Cu", 8.735, 2.434, 12.658], ["Al", 9.975, 4.641, 12.745], ["Al", 5.086, 4.654, 12.748], ["Al", 1.387, 2.143, 13.341], ["Al", 6.277, 2.157, 13.375], ["Cu", 7.529, 4.374, 13.411], ["Cu", 2.641, 4.378, 13.439], ["Al", 5.2, 10.383, 13.548], ["Al", 10.08, 10.399, 13.615], ["Al", 8.657, 0.331, 14.066], ["Al", 3.744, 0.324, 14.088], ["Cu", 6.336, 6.314, 14.2], ["Cu", 11.202, 6.316, 14.216], ["Al", 7.584, 8.543, 14.277], ["Al", 12.462, 8.536, 14.297], ["Al", 3.893, 6.033, 14.909], ["Al", 8.768, 6.035, 14.913], ["Cu", 5.148, 8.263, 14.97], ["Cu", 10.015, 8.265, 15.0], ["Al", 8.79, 2.965, 15.132], ["Al", 3.894, 2.963, 15.144]], "upper_crystal": {"fills_the_heights_above_A": 15.386, "vectors_A": [[-4.8846, 0.0, 0.0], [1.0856, -11.289, 0.0], [-2.3837, 3.8727, 1.57]], "atoms_A": [["Cu", 6.322, 6.321, 14.21], ["Cu", 5.133, 8.26, 14.993], ["Al", 3.9, 2.968, 15.137], ["Al", 5.054, 7.741, 12.496], ["Al", 5.073, 4.675, 12.712], ["Al", 3.881, 6.034, 14.921]]}}, "run_times": ["relaxations of the guest in the boundary's holes, on the learned potential PET-MAD (236 atoms): 682 s on 32 vCPUs (AMD EPYC).", "r²SCAN relaxation of the boundary with its guest, in our DFT code (236 atoms): 274 s on 16 vCPUs (Intel Xeon).", "r²SCAN single points of the grains' perfect crystals, in our DFT code (6 atoms): 6 s on one H200.", "r²SCAN relaxation of the clean boundary, in our DFT code (234 atoms): 15 s on one H200.", "relaxations of the guest in the perfect crystal's holes, on the learned potential PET-MAD (145 atoms): 331 s on 32 vCPUs (AMD EPYC).", "r²SCAN relaxation of the guest in the perfect crystal, in our DFT code, 2 runs (145 atoms): 13 to 18 s each on one H200.", "r²SCAN single point of the perfect supercell, in our DFT code, 2 runs (144 atoms): 9 to 60 s each on one H200.", "r²SCAN single point of the guest in the perfect crystal, in our DFT code (145 atoms): 54 s on one H200.", "PBEsol relaxation of the bulk, in our DFT code (6 atoms): 36 s on 16 vCPUs (AMD EPYC).", "PBEsol single point of the guest in the perfect crystal, in our DFT code (145 atoms): 36 s on one H200.", "PBEsol single point of the perfect supercell, in our DFT code (144 atoms): 23 s on one H200.", "RPBE relaxation of the bulk, in our DFT code (6 atoms): 35 s on 16 vCPUs (AMD EPYC).", "RPBE single point of the guest in the perfect crystal, in our DFT code (145 atoms): 38 s on one H200.", "RPBE single point of the perfect supercell, in our DFT code (144 atoms): 26 s on one H200.", "r²SCAN single point of the bicrystal with its guests, in our DFT code (236 atoms): 1,282 s on 32 vCPUs (AMD EPYC 9755).", "r²SCAN single points of the grains' perfect crystals, in our DFT code (6 atoms): 16 s on one H100.", "PBEsol single point of the bicrystal with its guests, in our DFT code (236 atoms): 435 s on 32 vCPUs (AMD EPYC).", "PBEsol single points of the grains' perfect crystals, in our DFT code (6 atoms): 13 s on one H100.", "RPBE single point of the bicrystal with its guests, in our DFT code (236 atoms): 414 s on 32 vCPUs (Intel Xeon).", "RPBE single points of the grains' perfect crystals, in our DFT code (6 atoms): 15 s on one H100.", "r²SCAN single point of the bicrystal, in our DFT code (234 atoms): 45 s on one H100.", "PBEsol single point of the bicrystal, in our DFT code (234 atoms): 30 s on one H100.", "RPBE single point of the bicrystal, in our DFT code (234 atoms): 33 s on one H100.", "r²SCAN transmission in our DFT code, 2 runs (345 to 346 atoms): 151 to 157 s each on one H100.", "PBEsol transmission in our DFT code, 2 runs (345 to 346 atoms): 131 s each on one H100.", "LAK transmission in our DFT code, 2 runs (345 to 346 atoms): 161 to 174 s each on one H100.", "r²SCAN relaxation of the boundary with its guests taken out again, in our DFT code (234 atoms): 245 s on 16 vCPUs (Intel Xeon 6975P-C)."]}